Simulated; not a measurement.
{"formula": "Co2RuZnN", "space_group": "P4/mmm", "property": "optical response and colour of a metal", "method": {"name": "r²SCAN", "program": "dft", "known_error": "In our tests on 21 metals, its reflectance near 633 nm missed the measured one by 4 percentage points in the median, but by 19 to 28 in copper, TiN and AuAl₂, and in an earlier test by 38 in VN."}, "notes": ["The spectrum is that of independent particles, without local fields or spin–orbit coupling. The free electrons' damping isn't calculated, but taken as 0.1 eV. The transitions between bands are smeared by 0.1 eV, and their lifetimes, which would smooth peaks and dips, are left out.", "A reflectance is a flat surface's at normal incidence, and the colour is that of its mirror reflection in daylight. They and ε are means over polarisations. The film is free-standing and has that mean ε, and the sunlight is AM1.5G. The sphere is far smaller than the wavelength, and a value for a range is a mean over photon energy.", "These are the figures of the magnetic order that is given, and can change much with that order. The plasma energy and colour can be far off if the moments are false.", "The lowest plasmon is taken as the first energy at which ε₁ rises through zero with an ε₂ under 2, or under 5 if that zero is sharp. The strongest peak of energy loss can lie far higher. Over 8 eV ε₁ often grazes zero, so the plasmon can be many eV wide, and another zero could have counted. Its energy hasn't been tested against measurement.", "The remaining notes are on the crystal's structure and ground state.", "r²SCAN can give a metal moments that are too large, or that the real one lacks, and can choose the wrong order."], "values": {"unscreened_plasma_energy_of_free_electrons_eV": 2.71, "least_unscreened_plasma_energy_over_polarisations_eV": 2.64, "polarisation_of_plasmon_and_onset": "none, as they are those of the mean ε", "lowest_plasmon_eV": 13.9, "interband_onset_eV": null, "reflectance_percent": {"450 nm": 44, "550 nm": 56, "633 nm": 59, "650 nm": 59}, "permittivity_at_633_nm": {"ε1": -3.6, "ε2": 22}, "interband_ε2": {"0.5 eV": 36, "0.75 eV": 46, "1 eV": 43, "1.25 eV": 39, "1.5 eV": 37, "2 eV": 21, "3 eV": 12, "5 eV": 10}, "plasmonic_quality_−ε1/ε2_at_633_nm": 0.17, "colour_CIELAB": {"L*": 79, "a*": 1, "b*": 11, "C*": 11}, "sunlight_absorbed_by_an_opaque_piece_percent": 43, "daylight_through_a_10_nm_film_percent": 27, "width_of_hyperbolic_range_eV": 0.0, "absorption_of_a_small_sphere_in_water_um2_per_um3": {"400 to 700 nm": 17, "700 to 1350 nm": 3.6}, "mean_interband_ε2_from_800_to_2500_nm": 42}, "structure": {"cell": {"a": 3.743, "c": 3.96}, "sites": [["Co", "2e", 0, 0.5, 0.5], ["Ru", "1a", 0, 0, 0], ["Zn", "1c", 0.5, 0.5, 0], ["N", "1b", 0, 0, 0.5]], "relaxed_in": "r²SCAN", "starting_structure": "a calculated one from the Alexandria database"}, "ground_state": {"method": "r²SCAN", "program": "dft", "energy_above_hull_meV_per_atom": 48, "magnetic_order": "antiferromagnetic"}, "notes_on_the_results": {"notes": ["The free electrons' plasma energy is 2.71 eV (2.6 across c and 2.8 along c). The mean ε₁ first rises through zero at 0.35 eV, but with an ε₂ of 32 that is too damped to count as a plasmon. The lowest zero that is sharp, or has little loss, is the plasmon at 13.90 eV.", "Up to 8 eV, the mean ε₂ of the transitions between bands has local peaks of 47 at 0.8 eV, 13 at 4.7 eV and 11 at 6.0 eV. It is already over 1 at 0.3 eV, the lowest energy that is looked at, so no onset is given. A clear window, in which it stays under 1 just above the plasmon, is looked for only where the plasmon lies under 5 eV.", "At 633 nm, depending on the polarisation, it reflects 57% across c and 63% along c, a contrast of 6 points.", "The absorption of a small sphere of it in water has no strong, clear peak between 0.5 and 5 eV, but rises to 51 μm² per μm³ by 5 eV. The sphere's plasmon needs ε₁ near −3.5 and a small ε₂.", "From 1.11 eV to 1.63 eV, ε₁ is negative for one polarisation and positive for another, and that is the widest of several such stretches. But to count as hyperbolic it has to be larger in size than ε₂ in both, and no such range is 0.05 eV wide. Within that stretch it comes nearest at 1.40 eV, where ε is 15 + 37i across c and −14 + 37i along c."]}, "run_times": {"this_property": ["r²SCAN single point with independent-particle optics (10 atoms, 784 k-points, 196-point k-mesh for the optics, 135 bands, k·p interpolation between the k-points, spin-polarised): 3.4 min on 4 vCPUs (Intel Xeon)."]}}